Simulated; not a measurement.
{"material": "amorphous In₇₄Hf₂₁Sn₅ oxide", "nominal_atomic_percent": {"Hf": 7.98, "In": 28.14, "O": 61.98, "Sn": 1.9}, "how_its_cells_were_made": "The learned potential PET-MAD-S 1.6 cooled 6 melts of about 100 atoms (starting temperature 4200 to 4300 K) at 92 to 820 K/ps, with its pressure corrected to DFT's, to 45% of their starting temperature, and then to 300 K in a few ps. VASP, in r²SCAN+rVV10 without spin, then relaxed each glass's atoms and volume at 0 K. Springs kept the hot anions from pairing. So fast a quench leaves more disorder than a real glass has, and the composition may really crystallise or unmix.", "cell": "Number 6 of 6. One cell's values scatter about the glass's.", "atoms_in_the_cell": {"Hf": 8, "In": 28, "O": 62, "Sn": 2}, "structure": {"method": "A learned potential's quench, last relaxed in r²SCAN+rVV10 by our DFT code.", "cubic_cell_side_angstrom": 10.99, "positions_angstrom": {"Hf": [[5.57, 2.4, 7.59], [10.25, 5.11, 1.67], [0.46, 10.85, 4.8], [0.23, 7.36, 4.07], [5.36, 8.48, 0.42], [2.12, 4.17, 0.18], [3.0, 8.77, 5.13], [6.65, 10.63, 9.12]], "In": [[2.88, 2.02, 5.93], [5.25, 5.3, 9.65], [8.72, 8.53, 1.76], [4.91, 7.97, 8.22], [8.53, 5.76, 4.31], [1.79, 2.58, 2.85], [1.13, 1.25, 10.11], [4.3, 0.19, 3.1], [9.92, 1.29, 1.65], [7.89, 3.4, 10.35], [7.93, 8.16, 6.5], [10.76, 4.44, 8.91], [5.22, 5.44, 5.77], [9.35, 1.13, 7.6], [3.51, 5.85, 3.3], [6.93, 0.4, 1.59], [2.17, 10.22, 8.03], [5.86, 8.32, 3.73], [8.47, 6.92, 9.79], [10.19, 9.72, 9.62], [4.16, 1.76, 10.7], [5.63, 2.87, 3.97], [1.95, 7.33, 10.39], [8.05, 4.57, 7.2], [10.95, 7.51, 7.26], [6.6, 5.72, 1.85], [6.36, 10.88, 5.67], [0.2, 4.12, 5.41]], "O": [[10.92, 3.21, 1.9], [2.32, 2.03, 0.8], [9.66, 7.26, 5.41], [10.91, 9.27, 3.26], [7.2, 1.06, 7.25], [6.19, 3.53, 5.96], [0.95, 3.62, 7.29], [5.07, 1.34, 1.48], [9.3, 5.03, 10.75], [9.91, 0.37, 5.79], [4.66, 9.86, 4.74], [7.39, 9.29, 4.87], [4.32, 5.91, 7.68], [5.45, 9.66, 2.1], [0.87, 8.86, 5.59], [6.62, 3.95, 8.6], [2.47, 10.16, 3.45], [8.19, 1.94, 0.76], [2.37, 8.93, 0.68], [3.65, 2.05, 3.89], [1.0, 5.83, 0.63], [8.41, 4.74, 2.49], [9.14, 3.04, 8.5], [6.4, 1.0, 3.77], [7.19, 6.2, 6.01], [5.8, 1.45, 9.45], [8.62, 0.04, 9.25], [1.77, 5.48, 9.17], [6.92, 9.95, 0.0], [0.11, 5.29, 3.71], [6.64, 6.8, 8.8], [4.73, 1.05, 6.4], [2.93, 0.65, 9.34], [0.25, 0.26, 8.48], [3.24, 4.64, 5.31], [6.34, 4.48, 0.25], [5.53, 4.86, 3.57], [4.12, 7.07, 10.27], [4.48, 7.24, 4.95], [3.28, 8.69, 7.14], [7.52, 7.24, 3.13], [2.2, 7.42, 3.73], [8.72, 10.56, 2.19], [9.71, 8.19, 10.89], [3.67, 3.18, 7.53], [1.01, 8.54, 8.9], [1.15, 6.14, 6.29], [9.13, 4.12, 5.51], [0.56, 0.72, 2.84], [9.27, 8.52, 8.04], [4.9, 9.5, 9.67], [4.84, 7.04, 2.04], [6.41, 9.37, 7.47], [0.08, 10.87, 0.36], [10.07, 7.04, 2.39], [2.75, 4.34, 2.12], [1.06, 2.27, 4.83], [7.09, 7.4, 0.5], [9.54, 5.9, 8.11], [3.82, 3.83, 10.23], [2.08, 0.04, 6.06], [0.6, 3.19, 10.27]], "Sn": [[2.54, 4.95, 7.3], [1.19, 9.93, 1.87]]}}, "density": {"method": "The volume that VASP's r²SCAN+rVV10 gave after the learned potential's quench.", "known_error": "It was 4% from the measured density (root mean square) in 45 oxide glasses and dense films.", "g_per_cm3": 7.35}, "thermal_conductivity": {"method": "Calculated by the harmonic theory of Allen and Feldman, in r²SCAN+rVV10 without spin, by our plane-wave PAW DFT code. That relaxed the cell's atoms again at its volume, to 0.003 eV/Å, and found its force constants by perturbation theory, at 500 eV and Γ. They were interpolated to 4×4×4 wavevectors, with the long-ranged forces of the Born charges. A mode's diffusivity sums its couplings to the others by the heat flux, and we gave that sum's delta function a Gaussian's standard deviation of 1 meV, which is four spacings of the lower half of the modes. The modes have Bose–Einstein statistics, and the structure is frozen at every temperature. Anharmonicity, the long free paths of sound waves, any electrons' heat and a film's interfaces are left out.", "known_error": "It usually reads low, and it failed its check on films. For about 55 bulk oxide glasses at room temperature, it gave a median 0.8 of the measured value, and 0.65 to 1.1 for eight in ten. About a quarter of those were measured as diffusivities, which we multiplied by our own heat capacities. For 19 oxide and nitride films the median was 0.8 too, but that range was 0.5 to 1.6, and it predicted the changes between one laboratory's films no better than assuming none. In–Zn and In–Ga–Zn oxides read 0.45 to 0.75, and no oxide of Hf or Zr could be checked. Other temperatures are nearly unchecked, and the cold values can be much lower still, as Si₃N₄'s was at 100 K.", "at_300_k_w_per_m_k": 0.744, "along_x_y_and_z_at_300_k_w_per_m_k": [0.729, 0.736, 0.767], "by_temperature_w_per_m_k": {"100 K": 0.398, "150 K": 0.531, "200 K": 0.628, "250 K": 0.696, "300 K": 0.744, "400 K": 0.802, "500 K": 0.834, "600 K": 0.853}}, "dielectric_response": {"method": "Perturbation theory in r²SCAN+rVV10 by our DFT code, on a shifted 2×2×2 mesh, with the ions' part from the harmonic modes at Γ. One soft mode can dominate that part in a cell.", "known_error": "These weren't themselves checked against measurements. In 356 oxide cells both constants were a median 2% above those of a method in VASP, whose static constant erred by about 25% against measured oxides. That one was 1.6 to 1.8 times too high for five of nine films with much La or Zr, and only 0.4 to 0.6 of the four highest measured constants, those of Nb₂O₅, SrTa₂O₆, LaLuO₃ and a bismuth borate.", "electronic_dielectric_constant": 4.3, "static_dielectric_constant": 14.5, "mean_born_charges_e": {"Hf": 4.74, "In": 3.28, "O": -2.22, "Sn": 3.92}}, "notes_on_the_results": {"remarks": ["2 of the 6 melts showed Bragg peaks at first, and ended amorphous only when cooled again, faster."]}, "run_times": ["r²SCAN+rVV10 relaxation, perturbation theory with a field and Allen–Feldman sums in our DFT code (100 atoms): 809 s on 16 vCPUs (AMD EPYC)."]}